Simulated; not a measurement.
{"material": "amorphous B₀.₇Si₀.₃O₁N₀.₄₃ on Si", "family": "amorphous insulators on silicon, germanium and other cubic channels", "design": {"channel": "Si", "host": "B", "guest": "Si", "share": 0.3, "nitrogen": 0.3}, "what": "one periodic stack of amorphous B₀.₇Si₀.₃O₁N₀.₄₃ and Si(001), with two interfaces", "formula": "B42N30O70Si106", "method": "A stack is periodic, with two abrupt interfaces on Si(001), and has no native oxide, interlayer, hydrogen or fixed charge. The insulator has just enough extra anions to take the electrons of the faces' cut bonds. The insulator was melted and quenched between the faces by the learned potential PET-MAD, with every mass set to 25 u, under restraints that keep the channel whole, its back bonds free of anions, the anions apart and the film unpolarised. Then r²SCAN relaxed it for up to about eight steps at one k-point, with the channel's inner planes held, and lined up the two sides by the potentials at their atoms. The insulator's edges are medians over 6 cells of the glass alone, which PET-MAD quenched and r²SCAN relaxed. They are from PBE0 with 1/ε∞ of exact exchange, in one snapshot of PET-MAD's zero-point and 300 K vibrations. The channel's edges are HSE06's at r²SCAN's lattice, with the valence edge raised as spin–orbit coupling raises r²SCAN's. The code is our DFT code, but for the channel's lattice and spin–orbit shift and the glass's ε∞, which are VASP's.", "check_against_measurements": {"summary": "This method failed its check, against internal photoemission from one group on 12 channels and photoemission from seven groups on silicon. Between channels, a change in the insulator's conduction edge over the channel's valence edge was 0.68 eV off (root mean square), where 0.5 was allowed and predicting no change gives 0.70. A change of insulator was 0.69 eV off for electrons, against 0.64, and 0.87 for holes, against 0.92. Without silica, both were about twice as far off as predicting no change. Against internal photoemission, the conduction edges of insulators other than silica lay 0.5 eV too low on silicon, on average, and 0.5 eV too high on germanium. Barriers for holes were 0.7 eV too high on average, and Al₂O₃'s and HfO₂'s on silicon 0.9 to 2.3 eV too high. Nine of the alloy channels weren't compared, SiGe among them. The channel's gap, which the barrier for electrons subtracts, is unchecked, as are the density, the permittivity and the bonds.", "properties": {}}, "caveats": ["The potential feels no long-range field, and it sets where the ions near the interface end up, and so the interface's dipole. Melting eight pairs again in r²SCAN moved their mean barriers by up to 0.7 eV, and the standard errors leave that out.", "A stack has a gap if r²SCAN gives it over 0.3 eV at its one k-point. The others are averaged in, and the mean is unsound if they are the majority.", "By our own rule, a cell is partly crystallised if its cations' strongest Bragg peak is over half a perfect crystal's. Glassy ones have 0.15 to 0.4 of it, and some lie between.", "The hybrid's gaps of these glasses can miss those of real films by about 2 eV either way. Silica's is 9.9 eV against a measured 8.9 (Afanas'ev and Stesmans, 2000)."], "this_stack": {"electron_barrier_ev": 2.815, "hole_barrier_ev": 3.942, "r2scan_gap_at_one_k_point_ev": 1.077}, "mean_of_all_stacks": {"electron_barrier_ev": 3.268, "hole_barrier_ev": 3.485, "percent_with_a_gap": 50.0}, "partly_crystallised": false, "strongest_bragg_peak_of_the_cations": 0.216, "mean_atom_of_the_channel_faces": {"bonds_to_insulator_anions": 2.0, "bonds_to_insulator_cations": 0.125, "bonds_along_the_face": 0.0, "share_with_under_four_bonds": 0.0}, "largest_force_left_ev_angstrom": 0.147, "quench_ps": 13.8, "structure_from_learned_potential": {"lattice_angstrom": [[10.88, 0.0, 0.0], [0.0, 10.88, 0.0], [0.0, 0.0, 32.967]], "sites_fractional": [["Si", 0.9746, 0.9881, 0.4096], ["Si", 0.2596, 0.2768, 0.4118], ["Si", 0.0047, 0.4781, 0.4116], ["Si", 0.2646, 0.7691, 0.4042], ["Si", 0.4821, 0.9633, 0.4069], ["Si", 0.6951, 0.2382, 0.4224], ["Si", 0.473, 0.4793, 0.4183], ["Si", 0.7813, 0.7764, 0.4138], ["Si", 0.1246, 0.3694, 0.3661], ["Si", 0.3733, 0.1244, 0.374], ["Si", 0.1173, 0.8805, 0.3684], ["Si", 0.3742, 0.6155, 0.3709], ["Si", 0.6159, 0.3803, 0.3749], ["Si", 0.8492, 0.128, 0.3754], ["Si", 0.6331, 0.8651, 0.3694], ["Si", 0.8836, 0.6246, 0.3752], ["Si", 0.9886, 0.2419, 0.3311], ["Si", 0.2496, 0.0043, 0.3299], ["Si", 0.9982, 0.7469, 0.3298], ["Si", 0.2489, 0.4994, 0.3283], ["Si", 0.4996, 0.2501, 0.3318], ["Si", 0.7477, 0.9996, 0.3294], ["Si", 0.4993, 0.7432, 0.3301], ["Si", 0.7507, 0.5008, 0.3335], ["Si", 0.125, 0.125, 0.2888], ["Si", 0.375, 0.375, 0.2888], ["Si", 0.125, 0.625, 0.2888], ["Si", 0.375, 0.875, 0.2888], ["Si", 0.625, 0.125, 0.2888], ["Si", 0.875, 0.375, 0.2888], ["Si", 0.625, 0.625, 0.2888], ["Si", 0.875, 0.875, 0.2888], ["Si", 0.0, 0.0, 0.2475], ["Si", 0.25, 0.25, 0.2475], ["Si", 0.0, 0.5, 0.2475], ["Si", 0.25, 0.75, 0.2475], ["Si", 0.5, 0.0, 0.2475], ["Si", 0.75, 0.25, 0.2475], ["Si", 0.5, 0.5, 0.2475], ["Si", 0.75, 0.75, 0.2475], ["Si", 0.125, 0.375, 0.2063], ["Si", 0.375, 0.125, 0.2063], ["Si", 0.125, 0.875, 0.2063], ["Si", 0.375, 0.625, 0.2063], ["Si", 0.625, 0.375, 0.2063], ["Si", 0.875, 0.125, 0.2063], ["Si", 0.625, 0.875, 0.2063], ["Si", 0.875, 0.625, 0.2063], ["Si", 0.0, 0.25, 0.165], ["Si", 0.25, 0.0, 0.165], ["Si", 0.0, 0.75, 0.165], ["Si", 0.25, 0.5, 0.165], ["Si", 0.5, 0.25, 0.165], ["Si", 0.75, 0.0, 0.165], ["Si", 0.5, 0.75, 0.165], ["Si", 0.75, 0.5, 0.165], ["Si", 0.125, 0.125, 0.1238], ["Si", 0.375, 0.375, 0.1238], ["Si", 0.125, 0.625, 0.1238], ["Si", 0.375, 0.875, 0.1238], ["Si", 0.625, 0.125, 0.1238], ["Si", 0.875, 0.375, 0.1238], ["Si", 0.625, 0.625, 0.1238], ["Si", 0.875, 0.875, 0.1238], ["Si", 0.0039, 0.9972, 0.0796], ["Si", 0.2423, 0.2597, 0.0843], ["Si", 0.0014, 0.498, 0.0829], ["Si", 0.2518, 0.7509, 0.0817], ["Si", 0.4972, 0.0058, 0.0832], ["Si", 0.7535, 0.2455, 0.0801], ["Si", 0.5031, 0.4969, 0.0814], ["Si", 0.7452, 0.7555, 0.0866], ["Si", 0.1267, 0.3816, 0.0384], ["Si", 0.3715, 0.1396, 0.0462], ["Si", 0.137, 0.8727, 0.0369], ["Si", 0.3814, 0.6315, 0.0414], ["Si", 0.6269, 0.3677, 0.0387], ["Si", 0.8763, 0.1204, 0.0363], ["Si", 0.6313, 0.8848, 0.045], ["Si", 0.8691, 0.629, 0.0493], ["Si", 0.0325, 0.225, 0.9998], ["Si", 0.2496, 0.032, 0.0011], ["Si", 0.98, 0.7538, 0.006], ["Si", 0.2776, 0.4905, 0.9993], ["Si", 0.4706, 0.2694, 1.0], ["Si", 0.7725, 0.9606, 0.9983], ["Si", 0.5344, 0.7435, 0.0047], ["Si", 0.7353, 0.5248, 0.0061], ["B", 0.7412, 0.4917, 0.6889], ["O", 0.2101, 0.6639, 0.6394], ["B", 0.2215, 0.4501, 0.5632], ["N", 0.9788, 0.8193, 0.6545], ["N", 0.3906, 0.3987, 0.8871], ["B", 0.9361, 0.4655, 0.8794], ["Si", 0.9173, 0.1439, 0.5857], ["N", 0.187, 0.375, 0.5283], ["N", 0.8171, 0.783, 0.5206], ["B", 0.8458, 0.8001, 0.6608], ["Si", 0.5481, 0.5529, 0.7305], ["B", 0.9882, 0.0588, 0.8964], ["B", 0.0241, 0.6596, 0.9219], ["O", 0.9629, 0.5023, 0.841], ["B", 0.2701, 0.596, 0.7994], ["O", 0.6341, 0.8285, 0.884], ["N", 0.842, 0.4369, 0.6989], ["N", 0.0092, 0.0233, 0.7047], ["Si", 0.6718, 0.5876, 0.8115], ["N", 0.5359, 0.5271, 0.4599], ["B", 0.388, 0.7215, 0.7571], ["O", 0.0354, 0.1807, 0.892], ["N", 0.091, 0.4984, 0.456], ["N", 0.9987, 0.6557, 0.9658], ["O", 0.9724, 0.674, 0.4815], ["O", 0.8998, 0.3768, 0.4271], ["B", 0.6419, 0.7668, 0.6326], ["O", 0.3739, 0.865, 0.4129], ["O", 0.5518, 0.5262, 0.835], ["B", 0.4744, 0.2099, 0.815], ["B", 0.5819, 0.3042, 0.7475], ["Si", 0.5013, 0.6041, 0.5007], ["O", 0.2543, 0.7406, 0.5742], ["Si", 0.968, 0.8689, 0.7051], ["Si", 0.8215, 0.2928, 0.7157], ["O", 0.3752, 0.6611, 0.7937], ["Si", 0.4726, 0.4025, 0.5702], ["O", 0.5138, 0.4112, 0.7428], ["O", 0.8461, 0.8481, 0.8766], ["Si", 0.7563, 0.2682, 0.8731], ["B", 0.9674, 0.2738, 0.9165], ["O", 0.9896, 0.0685, 0.5464], ["B", 0.9258, 0.5478, 0.9534], ["O", 0.1741, 0.6346, 0.5074], ["N", 0.7065, 0.9688, 0.9511], ["Si", 0.5854, 0.8926, 0.9247], ["O", 0.7746, 0.4744, 0.8064], ["N", 0.3847, 0.3861, 0.9793], ["B", 0.6483, 0.1872, 0.8129], ["O", 0.1452, 0.918, 0.5954], ["B", 0.5822, 0.1008, 0.8837], ["B", 0.5236, 0.1624, 0.5437], ["B", 0.9409, 0.3141, 0.5384], ["O", 0.0223, 0.8702, 0.5117], ["B", 0.2614, 0.2874, 0.5511], ["N", 0.9589, 0.333, 0.4979], ["O", 0.1659, 0.6367, 0.7811], ["O", 0.5821, 0.6736, 0.614], ["O", 0.4369, 0.6531, 0.7257], ["Si", 0.0146, 0.9199, 0.618], ["O", 0.3608, 0.3779, 0.4258], ["O", 0.5635, 0.0728, 0.5705], ["O", 0.999, 0.2258, 0.8191], ["O", 0.3423, 0.0147, 0.9618], ["O", 0.8768, 0.1953, 0.6823], ["O", 0.9309, 0.603, 0.7781], ["B", 0.9862, 0.9479, 0.5412], ["B", 0.206, 0.6494, 0.5983], ["B", 0.7115, 0.7335, 0.4965], ["N", 0.517, 0.5521, 0.9219], ["B", 0.8012, 0.8497, 0.5567], ["Si", 0.0368, 0.7063, 0.7804], ["O", 0.587, 0.8592, 0.6534], ["O", 0.2135, 0.7344, 0.4491], ["O", 0.4959, 0.1765, 0.9614], ["N", 0.3213, 0.3711, 0.5798], ["O", 0.3995, 0.5732, 0.6522], ["B", 0.7707, 0.0515, 0.9241], ["N", 0.8877, 0.3413, 0.8903], ["O", 0.3464, 0.8376, 0.7532], ["O", 0.8865, 0.8649, 0.9937], ["O", 0.6322, 0.6139, 0.7647], ["B", 0.2386, 0.8635, 0.5724], ["N", 0.9721, 0.0689, 0.6294], ["N", 0.9344, 0.2925, 0.5771], ["B", 0.2645, 0.6899, 0.4845], ["O", 0.9213, 0.8841, 0.5753], ["N", 0.7439, 0.6948, 0.8357], ["Si", 0.2996, 0.3689, 0.8462], ["N", 0.5171, 0.7769, 0.9528], ["O", 0.2273, 0.0393, 0.482], ["Si", 0.1122, 0.364, 0.4835], ["B", 0.6788, 0.0295, 0.5753], ["B", 0.331, 0.6784, 0.651], ["O", 0.3736, 0.7941, 0.657], ["O", 0.5507, 0.4322, 0.6116], ["N", 0.1711, 0.2442, 0.4553], ["O", 0.7688, 0.7593, 0.6322], ["N", 0.5565, 0.1461, 0.8436], ["N", 0.63, 0.6251, 0.9859], ["B", 0.134, 0.027, 0.7138], ["B", 0.0678, 0.2422, 0.8518], ["N", 0.6264, 0.5446, 0.6838], ["B", 0.9507, 0.1019, 0.6717], ["B", 0.4715, 0.8635, 0.6701], ["O", 0.042, 0.0594, 0.4474], ["Si", 0.3165, 0.0581, 0.5209], ["O", 0.0618, 0.7522, 0.8981], ["B", 0.8839, 0.2362, 0.7991], ["O", 0.7212, 0.7273, 0.4556], ["B", 0.348, 0.9318, 0.7248], ["O", 0.0319, 0.7949, 0.7408], ["O", 0.4522, 0.9436, 0.7008], ["O", 0.3631, 0.2622, 0.8193], ["B", 0.8741, 0.3262, 0.464], ["B", 0.5204, 0.0966, 0.4695], ["O", 0.8818, 0.882, 0.4287], ["B", 0.5634, 0.6468, 0.9483], ["O", 0.0241, 0.7957, 0.8195], ["O", 0.3097, 0.9314, 0.547], ["N", 0.9717, 0.5394, 0.9124], ["O", 0.2627, 0.1634, 0.5513], ["O", 0.2684, 0.4907, 0.8214], ["N", 0.708, 0.1346, 0.8979], ["O", 0.9, 0.0528, 0.9254], ["O", 0.0395, 0.9757, 0.8726], ["O", 0.1632, 0.5447, 0.581], ["O", 0.8201, 0.8344, 0.7005], ["O", 0.4763, 0.5209, 0.5413], ["B", 0.0807, 0.608, 0.4804], ["O", 0.1669, 0.3097, 0.8588], ["O", 0.5402, 0.2823, 0.5513], ["B", 0.4422, 0.0742, 0.9441], ["O", 0.8898, 0.258, 0.759], ["O", 0.1362, 0.1231, 0.9868], ["O", 0.3824, 0.6965, 0.4952], ["O", 0.9874, 0.2842, 0.9557], ["O", 0.6495, 0.3673, 0.883], ["O", 0.6125, 0.6958, 0.5167], ["O", 0.2615, 0.5455, 0.9513], ["O", 0.8326, 0.4831, 0.9699], ["N", 0.5009, 0.0207, 0.9089], ["O", 0.5707, 0.1861, 0.4455], ["B", 0.9407, 0.7744, 0.5033], ["B", 0.7386, 0.786, 0.8636], ["Si", 0.5411, 0.5525, 0.6391], ["N", 0.4579, 0.1155, 0.508], ["Si", 0.3831, 0.4695, 0.9337], ["Si", 0.9877, 0.8344, 0.8646], ["O", 0.7689, 0.2617, 0.466], ["O", 0.6976, 0.9037, 0.5702], ["O", 0.7733, 0.1061, 0.5826], ["N", 0.5621, 0.2255, 0.782], ["B", 0.1458, 0.113, 0.4618], ["N", 0.7732, 0.2199, 0.8233], ["B", 0.8875, 0.5296, 0.8084], ["N", 0.2467, 0.011, 0.7214], ["O", 0.6743, 0.2703, 0.7218], ["O", 0.524, 0.9802, 0.4547], ["Si", 0.538, 0.465, 0.8788]]}, "structure_after_r2scan": {"lattice_angstrom": [[10.88, 0.0, 0.0], [0.0, 10.88, 0.0], [0.0, 0.0, 32.967]], "sites_fractional": [["Si", 0.9779, 0.9904, 0.4089], ["Si", 0.2645, 0.2794, 0.411], ["Si", 0.0067, 0.4794, 0.4109], ["Si", 0.2641, 0.7712, 0.403], ["Si", 0.4827, 0.9654, 0.4053], ["Si", 0.6997, 0.2361, 0.4206], ["Si", 0.4759, 0.4827, 0.4168], ["Si", 0.7841, 0.7794, 0.4131], ["Si", 0.1271, 0.3702, 0.3658], ["Si", 0.3752, 0.1267, 0.3734], ["Si", 0.1176, 0.8826, 0.3677], ["Si", 0.3732, 0.6171, 0.3708], ["Si", 0.6186, 0.3812, 0.3748], ["Si", 0.8505, 0.1285, 0.3751], ["Si", 0.6347, 0.8665, 0.369], ["Si", 0.8848, 0.626, 0.3753], ["Si", 0.9898, 0.243, 0.3308], ["Si", 0.2514, 0.0055, 0.3296], ["Si", 0.9988, 0.748, 0.3294], ["Si", 0.25, 0.5007, 0.3277], ["Si", 0.5016, 0.2516, 0.3313], ["Si", 0.7491, 0.0001, 0.3289], ["Si", 0.4994, 0.7439, 0.3298], ["Si", 0.752, 0.5009, 0.333], ["Si", 0.125, 0.125, 0.2888], ["Si", 0.375, 0.375, 0.2888], ["Si", 0.125, 0.625, 0.2888], ["Si", 0.375, 0.875, 0.2888], ["Si", 0.625, 0.125, 0.2888], ["Si", 0.875, 0.375, 0.2888], ["Si", 0.625, 0.625, 0.2888], ["Si", 0.875, 0.875, 0.2888], ["Si", 0.0, 0.0, 0.2475], ["Si", 0.25, 0.25, 0.2475], ["Si", 0.0, 0.5, 0.2475], ["Si", 0.25, 0.75, 0.2475], ["Si", 0.5, 0.0, 0.2475], ["Si", 0.75, 0.25, 0.2475], ["Si", 0.5, 0.5, 0.2475], ["Si", 0.75, 0.75, 0.2475], ["Si", 0.125, 0.375, 0.2063], ["Si", 0.375, 0.125, 0.2063], ["Si", 0.125, 0.875, 0.2063], ["Si", 0.375, 0.625, 0.2063], ["Si", 0.625, 0.375, 0.2063], ["Si", 0.875, 0.125, 0.2063], ["Si", 0.625, 0.875, 0.2063], ["Si", 0.875, 0.625, 0.2063], ["Si", 0.0, 0.25, 0.165], ["Si", 0.25, 0.0, 0.165], ["Si", 0.0, 0.75, 0.165], ["Si", 0.25, 0.5, 0.165], ["Si", 0.5, 0.25, 0.165], ["Si", 0.75, 0.0, 0.165], ["Si", 0.5, 0.75, 0.165], ["Si", 0.75, 0.5, 0.165], ["Si", 0.125, 0.125, 0.1238], ["Si", 0.375, 0.375, 0.1238], ["Si", 0.125, 0.625, 0.1238], ["Si", 0.375, 0.875, 0.1238], ["Si", 0.625, 0.125, 0.1238], ["Si", 0.875, 0.375, 0.1238], ["Si", 0.625, 0.625, 0.1238], ["Si", 0.875, 0.875, 0.1238], ["Si", 0.0043, 0.9963, 0.0797], ["Si", 0.243, 0.2587, 0.084], ["Si", 0.0009, 0.4978, 0.0828], ["Si", 0.2517, 0.7505, 0.0816], ["Si", 0.4974, 0.0055, 0.0832], ["Si", 0.7534, 0.2448, 0.0801], ["Si", 0.503, 0.4961, 0.081], ["Si", 0.7456, 0.7543, 0.0865], ["Si", 0.125, 0.3801, 0.0378], ["Si", 0.3708, 0.1373, 0.0455], ["Si", 0.1353, 0.8716, 0.0364], ["Si", 0.3801, 0.6304, 0.0406], ["Si", 0.6273, 0.3658, 0.0377], ["Si", 0.8753, 0.1168, 0.0361], ["Si", 0.6295, 0.8821, 0.0448], ["Si", 0.868, 0.6275, 0.0487], ["Si", 0.0316, 0.2213, 0.9995], ["Si", 0.2478, 0.0311, 0.0004], ["Si", 0.9792, 0.7515, 0.0052], ["Si", 0.2758, 0.4894, 0.999], ["Si", 0.4692, 0.2669, 0.9991], ["Si", 0.7728, 0.9551, 0.9984], ["Si", 0.5336, 0.741, 0.0042], ["Si", 0.7353, 0.5235, 0.005], ["B", 0.74, 0.4916, 0.6906], ["O", 0.2128, 0.6674, 0.6391], ["B", 0.2269, 0.453, 0.5621], ["N", 0.982, 0.8233, 0.6559], ["N", 0.3886, 0.3934, 0.8872], ["B", 0.9374, 0.4624, 0.8799], ["Si", 0.9252, 0.1444, 0.5855], ["N", 0.189, 0.3759, 0.5281], ["N", 0.8219, 0.7863, 0.5205], ["B", 0.849, 0.8074, 0.6622], ["Si", 0.5449, 0.55, 0.7309], ["B", 0.9853, 0.0524, 0.8989], ["B", 0.0367, 0.6491, 0.9227], ["O", 0.9569, 0.5058, 0.8415], ["B", 0.2629, 0.5882, 0.8006], ["O", 0.6391, 0.8307, 0.8844], ["N", 0.8393, 0.4352, 0.701], ["N", 0.0139, 0.0262, 0.7052], ["Si", 0.6657, 0.5819, 0.8119], ["N", 0.5405, 0.5311, 0.4582], ["B", 0.3813, 0.7125, 0.7577], ["O", 0.03, 0.1744, 0.8925], ["N", 0.0938, 0.5002, 0.4553], ["N", 0.0041, 0.6512, 0.9658], ["O", 0.9757, 0.6754, 0.4812], ["O", 0.9012, 0.3795, 0.4268], ["B", 0.6441, 0.7744, 0.6346], ["O", 0.3738, 0.8673, 0.4102], ["O", 0.5463, 0.5164, 0.8339], ["B", 0.4731, 0.2101, 0.8148], ["B", 0.5821, 0.2999, 0.747], ["Si", 0.5061, 0.6077, 0.4992], ["O", 0.2625, 0.7423, 0.5741], ["Si", 0.972, 0.872, 0.7067], ["Si", 0.8213, 0.2894, 0.7165], ["O", 0.3698, 0.649, 0.7936], ["Si", 0.4791, 0.4071, 0.5693], ["O", 0.5143, 0.4068, 0.7414], ["O", 0.8535, 0.8222, 0.8809], ["Si", 0.7545, 0.2659, 0.8733], ["B", 0.9634, 0.2701, 0.9167], ["O", 0.9995, 0.0675, 0.5469], ["B", 0.9304, 0.5438, 0.9533], ["O", 0.1785, 0.6355, 0.5064], ["N", 0.701, 0.9698, 0.9521], ["Si", 0.5829, 0.8915, 0.9248], ["O", 0.771, 0.4726, 0.8052], ["N", 0.3834, 0.3851, 0.9792], ["B", 0.646, 0.1882, 0.813], ["O", 0.1509, 0.9171, 0.5962], ["B", 0.5798, 0.1008, 0.884], ["B", 0.53, 0.1656, 0.5434], ["B", 0.948, 0.3142, 0.5377], ["O", 0.0285, 0.8692, 0.5124], ["B", 0.2678, 0.2902, 0.5501], ["N", 0.9624, 0.3328, 0.497], ["O", 0.1609, 0.6312, 0.7813], ["O", 0.5874, 0.6798, 0.6156], ["O", 0.4307, 0.6467, 0.7257], ["Si", 0.0203, 0.9211, 0.6188], ["O", 0.3644, 0.3808, 0.4253], ["O", 0.5702, 0.0775, 0.5707], ["O", 0.9976, 0.2202, 0.8192], ["O", 0.3392, 0.0117, 0.9608], ["O", 0.8789, 0.1964, 0.6818], ["O", 0.9246, 0.608, 0.7788], ["B", 0.9945, 0.9467, 0.542], ["B", 0.2119, 0.6518, 0.5981], ["B", 0.716, 0.7383, 0.4964], ["N", 0.5136, 0.5506, 0.9209], ["B", 0.8063, 0.8518, 0.557], ["Si", 0.0348, 0.706, 0.7819], ["O", 0.5871, 0.8641, 0.6561], ["O", 0.2167, 0.7382, 0.4486], ["O", 0.4907, 0.1769, 0.9596], ["N", 0.328, 0.3753, 0.578], ["O", 0.4019, 0.5759, 0.6506], ["B", 0.7662, 0.0515, 0.9253], ["N", 0.888, 0.3383, 0.8894], ["O", 0.3393, 0.8289, 0.7547], ["O", 0.884, 0.8581, 0.9899], ["O", 0.6264, 0.6131, 0.7652], ["B", 0.2446, 0.8651, 0.5726], ["N", 0.9776, 0.0704, 0.6297], ["N", 0.9444, 0.2923, 0.5764], ["B", 0.2683, 0.6923, 0.4838], ["O", 0.9276, 0.8847, 0.576], ["N", 0.7371, 0.6881, 0.8367], ["Si", 0.2956, 0.3629, 0.847], ["N", 0.5157, 0.7748, 0.952], ["O", 0.2363, 0.0427, 0.4809], ["Si", 0.116, 0.3652, 0.4827], ["B", 0.685, 0.0328, 0.575], ["B", 0.3332, 0.681, 0.6516], ["O", 0.3754, 0.7955, 0.6593], ["O", 0.5573, 0.4388, 0.6105], ["N", 0.174, 0.2458, 0.4541], ["O", 0.7711, 0.7714, 0.6331], ["N", 0.5537, 0.1485, 0.844], ["N", 0.6281, 0.6222, 0.9849], ["B", 0.1366, 0.0307, 0.717], ["B", 0.0641, 0.2344, 0.8527], ["N", 0.6261, 0.5457, 0.6844], ["B", 0.9552, 0.1043, 0.672], ["B", 0.4721, 0.8649, 0.6735], ["O", 0.0486, 0.0582, 0.4467], ["Si", 0.3239, 0.0598, 0.5203], ["O", 0.0779, 0.7386, 0.8978], ["B", 0.8824, 0.2322, 0.7996], ["O", 0.7246, 0.7338, 0.4554], ["B", 0.3458, 0.9279, 0.7285], ["O", 0.0343, 0.7966, 0.7423], ["O", 0.4511, 0.9408, 0.705], ["O", 0.3615, 0.2635, 0.8176], ["B", 0.8772, 0.3251, 0.4633], ["B", 0.5244, 0.0974, 0.4685], ["O", 0.8848, 0.885, 0.4277], ["B", 0.5614, 0.6446, 0.9474], ["O", 0.0254, 0.7944, 0.8212], ["O", 0.3123, 0.9346, 0.547], ["N", 0.983, 0.5295, 0.9132], ["O", 0.2711, 0.1667, 0.5501], ["O", 0.2568, 0.4863, 0.8239], ["N", 0.7055, 0.1332, 0.8981], ["O", 0.8954, 0.0492, 0.9269], ["O", 0.0386, 0.9663, 0.8764], ["O", 0.1698, 0.5477, 0.5803], ["O", 0.8235, 0.8405, 0.7019], ["O", 0.483, 0.5232, 0.5397], ["B", 0.0839, 0.6091, 0.48], ["O", 0.1653, 0.2993, 0.8595], ["O", 0.5453, 0.2859, 0.5507], ["B", 0.4388, 0.0721, 0.9433], ["O", 0.889, 0.2518, 0.7591], ["O", 0.1361, 0.122, 0.9845], ["O", 0.3865, 0.6995, 0.4943], ["O", 0.984, 0.281, 0.9558], ["O", 0.6495, 0.3669, 0.883], ["O", 0.6163, 0.6997, 0.5161], ["O", 0.2603, 0.5437, 0.9506], ["O", 0.8307, 0.4845, 0.9679], ["N", 0.4986, 0.019, 0.9083], ["O", 0.5746, 0.1851, 0.4436], ["B", 0.9456, 0.7749, 0.5037], ["B", 0.7404, 0.7759, 0.8661], ["Si", 0.5451, 0.5565, 0.6392], ["N", 0.4664, 0.1163, 0.5077], ["Si", 0.3816, 0.4662, 0.9336], ["Si", 0.9944, 0.8232, 0.8679], ["O", 0.7743, 0.2569, 0.4645], ["O", 0.703, 0.9068, 0.5703], ["O", 0.7813, 0.1083, 0.581], ["N", 0.5608, 0.2223, 0.7815], ["B", 0.1516, 0.1141, 0.461], ["N", 0.7714, 0.2173, 0.8232], ["B", 0.8812, 0.5331, 0.8092], ["N", 0.248, 0.0121, 0.7268], ["O", 0.674, 0.2642, 0.721], ["O", 0.5208, 0.9815, 0.4534], ["Si", 0.5349, 0.4607, 0.8788]]}, "definitions": "The barrier for holes is the channel's valence edge less the insulator's, and that for electrons is the insulator's conduction edge less the channel's. By our own rule, the glass's valence edge passes over one filled level for every 20 anions, which in oxides usually puts it 0.2 to 0.7 eV under the highest, and with nitrogen can put it further. Its conduction edge passes over up to as many empty levels that are spread over fewer than ten atoms.", "run_times": ["r²SCAN and HSE06 on the channel's crystal in our DFT code (8 atoms): 26 s on 16 vCPUs (Intel Xeon).", "melt, quench and vibrations of the glass with PET-MAD, 6 runs (129 atoms): 1,791 to 3,150 s each on 4 vCPUs (AMD EPYC, Intel Xeon).", "r²SCAN relaxation of the glass in our DFT code, 6 runs (129 atoms): 196 to 467 s each on 16 vCPUs (AMD EPYC, Intel Xeon).", "levels of the glass in our DFT code, once with HSE06 and twice with dielectric-dependent PBE0, 6 runs (129 atoms): 219 to 425 s each on 16 vCPUs (AMD EPYC, Intel Xeon).", "melt and quench of the insulator on the channel with PET-MAD, 10 runs (248 atoms): 648 to 3,205 s each on 16 vCPUs (AMD EPYC, Intel Xeon).", "r²SCAN relaxation of the stack in our DFT code, 10 runs (248 atoms): 106 to 314 s each on 16 vCPUs (AMD EPYC, Intel Xeon)."]}